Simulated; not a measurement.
{"formula": "FrNdSe2", "space_group": "R-3m", "property": "relaxed structure and formation energy", "method": {"name": "r²SCAN+rVV10", "program": "our DFT code", "known_error": "On compounds with a large volume per atom in our tests, it missed measured formation enthalpies by 0.06 eV per atom and volumes by 1.7% on average."}, "notes": ["DFT took every step of the relaxation. No distortion of lower symmetry was looked for, except any that an order of spins or orbitals brings, so the crystal may be unstable against one.", "The values with spin–orbit coupling rest on a further run, with no atom moved. All the others leave it out.", "The hull is built from a list of measured and predicted phases of these elements, in the same method. Most of those were relaxed by a learned potential and then loosely by DFT, which in a few left the potential's cell as it was.", "Nearly all the compounds of Fr from which the hull is built are copies of like elements' compounds, so a missing competing phase is likelier than usual.", "Nd is calculated as trivalent, with its 4f electrons held in the core, so their moment and levels are left out. Its PAW file is pslibrary's, regenerated with an added f projector that was set by agreement with VASP.", "Holding 4f in the core leaves false steps in formation energy from one lanthanide to the next. The energy above the hull mostly cancels these steps. A frozen 4f shell overstates the lanthanides' contraction. In our r²SCAN tests against measured cells, insulators' volumes were typically 2% too large with Pr or Nd and 1 to 2% too small with Dy to Tm, against 0.5% too large with Y, La or Lu.", "Francium has no stable isotope, so this crystal is radioactive.", "The gap in r²SCAN+rVV10 is usually too narrow, but the 4f levels that are left out, above all Pr's and Tb's, can really lie inside a wide gap, and make the real one narrower still.", "With spin–orbit coupling a gap in r²SCAN+rVV10 is usually too narrow, so it needn't be nearer the real one than the gap without.", "Its values with spin–orbit coupling are our DFT code's without it, plus the changes that VASP finds in r²SCAN, since our DFT code can't add it with our PAW files that hold 4f electrons in the core."], "caution": "Some of these results are doubtful; see the notes after them.", "values": {"formation_energy_eV_per_atom": -1.986, "energy_above_hull_meV_per_atom": 0, "band_gap_eV": 2.08, "gap_is_direct": false, "least_direct_gap_eV": 2.55, "density_g_per_cm3": 6.23, "volume_Å3_per_atom": 35.0, "magnetic_order_without_4f_moments": "none", "formation_energy_with_spin_orbit_eV_per_atom": -1.982, "band_gap_with_spin_orbit_eV": 1.92, "least_direct_gap_with_spin_orbit_eV": 2.35, "dimensions_of_bonding": 3, "is_polar": false, "nearest_neighbours_Å": {"Nd–Se": 2.98, "Fr–Se": 3.66}, "neighbours": {"Fr": "6 Se at 3.66 Å", "Nd": "6 Se at 2.98 Å [NdSe₆ octahedron, angles 86 to 94°]", "Se": "3 Nd at 2.98 Å and 3 Fr at 3.66 Å"}, "lowest_mixture_of_other_formulas": [{"formula": "FrNd3Se5", "space_group": "Pnma", "share_of_atoms": 0.75, "formation_energy_eV_per_atom": -2.097, "structure_is_by_analogy": true}, {"formula": "Fr2Se", "space_group": "Pnma", "share_of_atoms": 0.25, "formation_energy_eV_per_atom": -1.234, "structure_is_by_analogy": true}], "energy_above_that_mixture_meV_per_atom": -106}, "structure": {"cell": {"a": 4.359, "c": 25.53}, "sites": [["Fr", "3a", 0, 0, 0], ["Nd", "3b", 0, 0, 0.5], ["Se", "6c", 0, 0, 0.2294]], "relaxed_in": "r²SCAN+rVV10", "before_relaxation": {"source": "a guess, made by putting other elements into another crystal's structure, with its cell estimated from like compounds, by learned potentials and a fit to DFT's volumes", "space_group": "R-3m", "cell": {"a": 4.43, "c": 25.339}, "sites": [["Fr", "3a", 0, 0, 0], ["Nd", "3b", 0, 0, 0.5], ["Se", "6c", 0, 0, 0.2301]]}}, "notes_on_the_results": {"notes": ["Through its 6 Se, Nd shares edges with 6 Nd. That count leaves out Fr.", "The formation energy is relative to bcc Fr (a calculated form, as the solid has never been made), double hcp Nd and trigonal Se.", "Another structure of this formula, one built by analogy with a form of CsNdS₂, in space group P6_3/mmc, lies 2 meV per atom below the crystal, which counts as a tie, and has nearly the same volume.", "The relaxed crystal is itself among the listed phases, one built by analogy with a form of RbNdSe₂.", "No moments survive from a start with parallel spins.", "The band gap is indirect, from Γ to the zone-boundary point k = (0, 0.5, 1). The least direct gap lies at the zone-boundary point k = (0, 0.5, 1). Here k is in the reciprocal axes of the conventional cell.", "In VASP's r²SCAN, the gap with spin–orbit coupling is 1.98 eV, against 2.14 eV without it. Its band edges weren't searched for again with spin–orbit coupling, so its gap with that may be too wide."]}, "run_times": {"relaxation_and_ground_state": ["Our DFT code, r²SCAN+rVV10 single point (4 atoms, 64 k-points, spin-polarised): 32 s on 4 vCPUs (Intel Xeon).", "Our DFT code, r²SCAN+rVV10 relaxation, 2 runs (4 atoms): 48 s (338 k-points, 3 steps) and 58 s (64 k-points, 8 steps) on 4 vCPUs (Intel Xeon).", "Our DFT code, r²SCAN+rVV10 single point with band energies, 2 runs (4 atoms, 81 k-points): 12 s (bands at 8 k-points) and 14 s (bands at 51 k-points) on 4 vCPUs (Intel Xeon)."]}}